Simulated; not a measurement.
{"formula": "Sc2Co", "space_group": "I4/mcm", "property": "magnetic ordering temperature, exchange couplings and magnons", "method": {"name": "r²SCAN linear response, with a classical Monte Carlo", "program": "The DFT code and UppASD 6.0.2"}, "notes": ["The spins are turned slightly, with all the electrons free to relax, and the energy is mapped on E = −Σ J e·e over pairs of unit vectors, so a positive J favours parallel spins.", "The response is on a k-mesh of 432 points, with 132 empty bands and a smearing of 0.1 eV.", "The Curie–Weiss temperature is much rougher than an ordering temperature, and can have the wrong sign where couplings compete.", "A coupling's neighbours are the number of such pairs that an atom of its first site has, on average.", "The remaining notes are on the crystal's structure and ground state.", "r²SCAN puts the magnetic metals Cr, Fe and Co too low in energy beside many of their compounds, so one that has been made can seem unstable, most of all where that element is among its competing phases.", "r²SCAN can give a metal moments that are too large, or that the real one lacks, and can choose the wrong order."], "caution": "Some of these results are doubtful; see the notes after them.", "structure": {"cell": {"a": 6.324, "c": 5.623}, "sites": [["Sc", "8h", 0.1799, 0.6799, 0], ["Co", "4a", 0, 0, 0.25]], "relaxed_in": "r²SCAN", "starting_structure": "a measured one from the Crystallography Open Database"}, "values": {"neel_temperature_K": 156, "mean_field_temperature_K": 204, "curie_weiss_temperature_K": 163, "model_keeps_the_order": true, "magnon_bandwidth_meV": 92, "fastest_magnon_speed_km_per_s": 9.9, "slowest_magnon_speed_km_per_s": 8.0, "mean_spins_with_what_they_induce_μB": {"Co": 1.57}, "chief_couplings": [{"pair": "Co–Co", "distance_Å": 2.81, "neighbours": 2, "spins": "opposed", "J_meV": -8.4}, {"pair": "Co–Co", "distance_Å": 4.47, "neighbours": 4, "spins": "parallel", "J_meV": 7.1}, {"pair": "Co–Co", "distance_Å": 5.28, "neighbours": 8, "spins": "opposed", "J_meV": 1.7}, {"pair": "Co–Co", "distance_Å": 5.62, "neighbours": 2, "spins": "parallel", "J_meV": 1.5}, {"pair": "Co–Co", "distance_Å": 6.32, "neighbours": 4, "spins": "parallel", "J_meV": 3.2}, {"pair": "Co–Co", "distance_Å": 6.92, "neighbours": 8, "spins": "opposed", "J_meV": -0.44}, {"pair": "Co–Co", "distance_Å": 8.44, "neighbours": 2, "spins": "opposed", "J_meV": -0.8}]}, "ground_state": {"method": "r²SCAN", "program": "dft", "energy_above_hull_meV_per_atom": 63, "magnetic_order": "antiferromagnetic"}, "notes_on_the_results": {"notes": ["In this calculation it is a metal.", "All of one atom's couplings add up to: Co +52.8 meV. In such a sum each counts as positive where it favours this order. The model fades them out between 7 and 14 Å, and each sum is of the faded ones, though the chief couplings are given whole. In the model, parallel spins lie 5.3 meV per spin above this order, with the structure held.", "In the model this order is stable against every small turn, so no spiral, canting or other order lies lower.", "The magnons are from linear spin-wave theory without anisotropy. The higher magnons would be broadened by the electrons' spin flips.", "The remaining notes are on the crystal's structure and ground state.", "Learned potentials relaxed some other structures of this formula and put them higher, and DFT didn't calculate them, so one may still be lower."]}, "run_times": {"this_property": ["r²SCAN single point (12 atoms, 72 k-points, spin-polarised, light settings): 20 s on 4 vCPUs (AMD EPYC).", "r²SCAN single point with exchange couplings (12 atoms, 432 k-points, spin-polarised): 63 min on 16 vCPUs (AMD EPYC).", "UppASD, classical Heisenberg Monte Carlo temperature scan with the model's ground state and spin waves (4 spins and 392 couplings per cell, supercells of some thousands of spins): 32 s on 16 vCPUs (AMD EPYC).", "Together these used 17 vCPU-hours."]}}